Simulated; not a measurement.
{"formula": "PrYbSe3", "space_group": "Cmcm", "property": "orbital make-up of the electronic states", "method": {"name": "r²SCAN+rVV10, with Löwdin's projections of the states", "program": "our DFT code", "known_error": "In our tests on 61 crystals, our DFT code and VASP agreed within 0.05 eV on a centre and 1 point on a share nine times in ten, but another choice of orbitals often changes a share by 10 to 60% of itself, and typically moves a centre by 0.1 eV, or by 0.3 for an early metal's d and 0.7 for a metal's p."}, "notes": ["Our DFT code projects the states on free atoms' orbitals, made orthogonal by Löwdin's method, and our own script averages over energy, so counts and shares are approximate.", "A shell's centre is the mean energy of the middle 80% of its filled states, over all its element's atoms, and its marks are the means around their 10% and 90% points. Its count includes its share of the bonds, so a formally empty shell has one too.", "Energies are from the Fermi level, and states are counted down to −12 eV, or −17 for Pr 5d, Yb 5d and Se 4p. A shell may have gaps between its marks, so its centre is a mean and needn't be a level. Weight in a distant band can pull a mark far out, and the centre too.", "Densities of states are of both spins, and are converged to about 5%, except beside narrow peaks and in dips. Those at the Fermi level are averaged over about 0.1 eV, so beside a steep edge they take in its tail.", "The rest of the states lies in shells that aren't named, such as most elements' outer s, or in no orbital, as between the atoms. Most metals' empty p shells aren't projected on, so their neighbours' counts and shares take in part of that weight.", "The d shells of Pr and Yb are wide enough to take in part of the neighbours' states, so their weight in the filled states and at the Fermi level can be too high.", "These states are calculated without spin–orbit coupling, which would split Se 4p and Yb 4f.", "The remaining notes are on the crystal's structure and ground state.", "One compound that might be among its lowest competing phases, Pr₄Yb₁₁Se₂₂ (structure by analogy, space group C2/m, with 37 atoms in its primitive cell), went uncalculated, so the energy above the hull may be too low.", "Pr is calculated as trivalent, with its 4f electrons held in the core, so their moment and levels are left out. Its PAW file is pslibrary's, regenerated with an added f projector that was set by agreement with VASP.", "r²SCAN binds trivalent Yb too weakly, by about 0.6 eV for each Yb atom beyond its usual error, and divalent YbCl₂ by 0.4, in our tests against measurement. It also puts Yb's filled 4f levels too high, which narrows the gap of a compound of divalent Yb or closes it.", "The ground state's values with spin–orbit coupling are our DFT code's without it, plus the changes that VASP finds in r²SCAN, since our DFT code can't add it with our PAW files that hold 4f electrons in the core.", "r²SCAN+rVV10 can give a metal moments that are too large, or that the real one lacks, and can choose the wrong order."], "caution": "The crystal's structure or ground state is in some doubt; see the notes after the results.", "values": {"filled_shells": {"Pr 5d": {"electrons_per_atom": 1.8, "centre_eV": null, "lower_mark_eV": null, "upper_mark_eV": -0.9}, "Yb 5d": {"electrons_per_atom": 1.9, "centre_eV": null, "lower_mark_eV": null, "upper_mark_eV": -1.1}, "Yb 4f": {"electrons_per_atom": 13.3, "centre_eV": -1.42, "lower_mark_eV": -2.2, "upper_mark_eV": -0.7}, "Se 4p": {"electrons_per_atom": 4.6, "centre_eV": -1.97, "lower_mark_eV": -3.4, "upper_mark_eV": -0.6}}, "states_at_the_fermi_level_per_eV_per_atom": 0.3, "mean_states_per_eV_per_atom_in_ranges_from_the_fermi_level": {"−1.5 to 0 eV": 1.61, "−0.3 to 0 eV": 0.4, "0 to 0.3 eV": 0.6, "0 to 1.5 eV": 0.13}, "shares_at_the_fermi_level_percent": {"Yb 4f": 75, "Se 4p": 22, "Yb 5d": 1, "Pr 5d": 1, "the rest": 1}, "states_at_the_fermi_level_per_eV_per_atom_of_its_element": {"Pr 5d": 0.015, "Yb 5d": 0.018, "Yb 4f": 1.11, "Se 4p": 0.11}}, "structure": {"cell": {"a": 4.052, "b": 13.069, "c": 9.968}, "sites": [["Pr", "4c", 0, 0.2522, 0.25], ["Yb", "4a", 0, 0, 0], ["Se", "4c", 0, 0.9153, 0.25], ["Se", "8f", 0, 0.3553, 0.5643]], "relaxed_in": "r²SCAN+rVV10", "starting_structure": "a measured one from the Crystallography Open Database"}, "ground_state": {"method": "r²SCAN+rVV10", "program": "our DFT code", "energy_above_hull_meV_per_atom": 31, "magnetic_order_without_the_4f_moments_of_Pr": "antiferromagnetic"}, "notes_on_the_results": {"notes": ["Part of Pr 5d lies far down, among the s bands, which pull its lower mark down to −9.5 eV, and can pull its centre too, which comes out at −2.63 eV, so neither is given as a value.", "Part of Yb 5d lies far down, among the s bands, which pull its lower mark down to −12.1 eV, and can pull its centre too, which comes out at −4.33 eV, so neither is given as a value.", "Within 1.5 eV of the Fermi level the density of states, per eV and atom and averaged over about 0.1 eV, is highest (3.49) at the lower end of that range. Unaveraged, it is under 0.002, as in a gap or a very light band, from about +0.55 to +1.35 eV.", "The remaining notes are on the crystal's structure and ground state.", "With an open 4f shell on Yb, the crystal may really have a gap: in our tests r²SCAN left none in NaYbS₂, to which HSE06 gave 2.2 eV.", "Spin–orbit coupling takes the ground state's density of states at the Fermi level from 0.30 to 0.45 per eV per atom."]}, "run_times": {"this_property": ["Our DFT code, r²SCAN+rVV10 single point with density of states (20 atoms, 120 k-points, 630-point k-mesh for the density of states, spin-polarised): 6.5 min on 16 vCPUs (AMD EPYC)."]}}